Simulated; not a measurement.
{"formula": "SrS3O9", "space_group": "P2_1", "property": "electronic permittivity and Born charges", "method": {"name": "HSE06 perturbation theory, with the ions held, on the structure from r²SCAN", "program": "dft", "known_error": "In our tests of HSE06 on 19 crystals without moments, the electronic permittivity was typically 2% from the measured one, and at worst 35% too low."}, "notes": ["The indices and the reflectance, at normal incidence, hold well below the gap and above the vibrations, and the polarisability is by Clausius and Mossotti's relation. A single permittivity is a mean over directions, and the single index and the reflectance follow from the mean electronic permittivity. The principal indices are listed lowest first, and the birefringence is their spread.", "Tensors have x along a and y in the plane of a and b, and a Born tensor is that of the atom at its site's listed position, with a row for each direction of the field. An element's sites are numbered in the structure's order.", "The structure's stability wasn't tested in HSE06.", "The remaining notes are on the crystal's structure and ground state.", "The gap in r²SCAN is typically 20 to 30% too narrow, by our tests."], "caution": "The crystal's structure or ground state is in some doubt; see the notes after the results.", "values": {"electronic_permittivity": 2.42, "refractive_index": 1.55, "principal_refractive_indices": [1.52, 1.559, 1.585], "birefringence": 0.065, "reflectance_below_the_gap": 0.047, "electronic_polarisability_Å3_per_formula_unit": 14.6, "electronic_permittivity_tensor": [[2.49, 0, 0.03], [0, 2.31, 0], [0.03, 0, 2.45]], "born_charges_e": [{"site": "Sr", "mean": 2.81, "tensor": [[2.94, -0.07, 0], [0.28, 2.61, -0.08], [-0.08, 0.14, 2.87]]}, {"site": "S1", "mean": 3.63, "tensor": [[3.87, 0.11, 0.35], [0.31, 3.0, -0.3], [-0.18, 0.47, 4.0]]}, {"site": "S2", "mean": 3.42, "tensor": [[3.72, -0.23, -0.29], [0.39, 3.33, 0.03], [0.35, -0.11, 3.21]]}, {"site": "S3", "mean": 2.18, "tensor": [[2.71, 0.48, 0.19], [0.23, 1.59, -0.18], [0.11, -0.24, 2.23]]}, {"site": "O1", "mean": -1.34, "tensor": [[-1.05, 0.23, 0.09], [0.09, -1.87, -0.23], [0.13, -0.41, -1.09]]}, {"site": "O2", "mean": -1.58, "tensor": [[-2.84, 0.49, 0.11], [0.38, -1.01, -0.17], [0.01, -0.05, -0.88]]}, {"site": "O3", "mean": -1.31, "tensor": [[-0.92, -0.05, 0.28], [-0.06, -0.93, 0.22], [0.01, 0.3, -2.07]]}, {"site": "O4", "mean": -1.48, "tensor": [[-1.33, -0.38, 0.38], [-0.33, -1.51, 0.48], [0.44, 0.33, -1.59]]}, {"site": "O5", "mean": -1.27, "tensor": [[-1.03, -0.21, 0.12], [-0.52, -1.92, 0.27], [0.08, 0.19, -0.87]]}, {"site": "O6", "mean": -1.51, "tensor": [[-0.9, 0.05, -0.52], [0.08, -0.97, 0.3], [-0.37, 0.18, -2.66]]}, {"site": "O7", "mean": -1.04, "tensor": [[-1.66, 0.18, 0.58], [-0.16, -0.57, 0.02], [0.49, -0.16, -0.88]]}, {"site": "O8", "mean": -1.09, "tensor": [[-1.73, 0.79, -0.6], [0.28, -0.7, 0.25], [-0.36, 0.38, -0.83]]}, {"site": "O9", "mean": -1.42, "tensor": [[-1.77, -0.38, -0.68], [-0.39, -1.04, -0.21], [-0.63, -0.17, -1.44]]}]}, "structure": {"cell": {"a": 7.148, "b": 7.63, "c": 8.639, "beta": 125.76}, "sites": [["Sr", "2a", 0.072, 0, 0.3409], ["S", "2a", 0.055, 1.0012, 0.7429], ["S", "2a", 0.3063, 0.3975, 0.2221], ["S", "2a", 0.4626, 0.8457, 0.178], ["O", "2a", 0.0729, 0.8232, 0.6951], ["O", "2a", 0.2013, 0.5246, 0.3095], ["O", "2a", 0.1754, 0.4395, 1.0213], ["O", "2a", 0.0475, 0.1339, 0.6187], ["O", "2a", 0.2781, 0.2213, 0.2657], ["O", "2a", 0.2167, 1.0451, 0.9436], ["O", "2a", 0.3544, 0.854, 0.2761], ["O", "2a", 0.335, 0.4553, 0.7405], ["O", "2a", 0.5417, 0.46, 0.332]], "relaxed_in": "r²SCAN", "starting_structure": "a calculated one from the Alexandria database"}, "ground_state": {"method": "r²SCAN", "program": "dft", "energy_above_hull_meV_per_atom": 21, "magnetic_order": "none"}, "notes_on_the_results": {"notes": ["The remaining notes are on the crystal's structure and ground state.", "The crystal's relaxation moved far from the starting structure."]}, "run_times": {"this_property": ["HSE06 single point (26 atoms, 8 k-points): 13 s on 16 vCPUs (AMD EPYC).", "HSE06 DFPT permittivity and Born charges with their ground state (26 atoms, 8 k-points, further k-points of its own for the field's response): 3.1 min on 16 vCPUs (Intel Xeon).", "Together these used 53 vCPU-minutes."]}}